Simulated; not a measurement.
{"formula": "Rb2HfCl6", "space_group": "Fm-3m", "property": "effective masses", "method": {"name": "r²SCAN+rVV10 without spin–orbit coupling or phonons, as the bare bands' conductivity masses, averaged over each edge's carriers at 300 K", "program": "The DFT code and BoltzTraP2 26.3.1", "known_error": "In our tests against HSE06 with spin–orbit coupling, r²SCAN's mean masses were 8% off for the electrons of 12 semiconductors and 13% off for the holes of nine, which were mostly too light."}, "notes": ["The distance to the next band is the least at one k-point, among the states within 0.1 eV of the edge.", "Spin–orbit coupling splits a degenerate valence top, and in our tests on nine cubic crystals made the holes' density-of-states mass 1.8 times lighter.", "The remaining notes are on the crystal's structure and ground state.", "The gap of a halide in r²SCAN+rVV10 is typically 25 to 35% too narrow, by our tests.", "With spin–orbit coupling a gap in r²SCAN+rVV10 is usually too narrow, so it needn't be nearer the real one than the gap without."], "structure": {"cell": {"a": 10.025}, "sites": [["Rb", "8c", 0.25, 0.25, 0.25], ["Hf", "4a", 0, 0, 0], ["Cl", "24e", 0.2442, 0, 0]], "relaxed_in": "r²SCAN+rVV10", "starting_structure": "a calculated one from the Alexandria database"}, "values": {"electron_mass_mₑ": 2.0, "electron_density_of_states_mass_mₑ": 7.5, "effective_density_of_conduction_states_at_300_K_per_cm3": 5.2e+20, "conduction_bottom_at": "Γ", "distance_to_the_next_conduction_band_eV": 0.0, "hole_mass_mₑ": 2.0, "hole_density_of_states_mass_mₑ": 7.7, "effective_density_of_valence_states_at_300_K_per_cm3": 5.4e+20, "valence_top_at": "Γ", "distance_to_the_next_valence_band_eV": 0.0}, "ground_state": {"method": "r²SCAN+rVV10", "program": "dft", "energy_above_hull_meV_per_atom": 0, "magnetic_order": "none"}, "notes_on_the_results": {"notes": ["Three bands meet at the conduction bottom, to within 5 meV.", "Three bands meet at the valence top, to within 5 meV."]}, "run_times": {"this_property": ["r²SCAN+rVV10 single point with band energies, 3 runs (9 atoms, 4×4×4 k-mesh): from 8 s (bands at 11 k-points) to 10 s (bands at 16 k-points) on 4 vCPUs (AMD EPYC), summing to 26 s.", "r²SCAN+rVV10 single point with band energies, 4 runs (9 atoms, 4×4×4 k-mesh): from 6 s (bands at 153 k-points) to 14 s (bands at 320 k-points) on 16 vCPUs (AMD EPYC), summing to 39 s.", "BoltzTraP2, band interpolation and Boltzmann transport (9 atoms, 9 bands, 236 irreducible k-points): 10 s on 4 vCPUs (Intel Xeon).", "Together these used 13 vCPU-minutes."]}}